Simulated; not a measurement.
{"formula": "Sc3Mg3Pd2", "space_group": "P-62m", "property": "orbital make-up of the electronic states", "method": {"name": "r²SCAN, with Löwdin's projections of the states", "program": "our DFT code", "known_error": "In our tests on 61 crystals, our DFT code and VASP agreed within 0.05 eV on a centre and 1 point on a share nine times in ten, but another choice of orbitals often changes a share by 10 to 60% of itself, and typically moves a centre by 0.1 eV, or by 0.3 for an early metal's d and 0.7 for a metal's p."}, "notes": ["Our DFT code projects the states on free atoms' orbitals, made orthogonal by Löwdin's method, and our own script averages over energy, so counts and shares are approximate.", "A shell's centre is the mean energy of the middle 80% of its filled states, over all its element's atoms, and its marks are the means around their 10% and 90% points. Its count includes its share of the bonds, so a formally empty shell has one too.", "Energies are from the Fermi level, and states are counted down to −12 eV, or −17 for Sc 3d. A shell may have gaps between its marks, so its centre is a mean and needn't be a level. Weight in a distant band can pull a mark far out, and the centre too.", "Densities of states are of both spins, and are converged to about 5%, except beside narrow peaks and in dips. Those at the Fermi level are averaged over about 0.1 eV, so beside a steep edge they take in its tail.", "The rest of the states lies in shells that aren't named, such as most elements' outer s, or in no orbital, as between the atoms. Most metals' empty p shells aren't projected on, so their neighbours' counts and shares take in part of that weight.", "The d shell of Sc is wide enough to take in part of the neighbours' states, so its weight in the filled states and at the Fermi level can be too high."], "values": {"filled_shells": {"Sc 3d": {"electrons_per_atom": 1.9, "centre_eV": -1.71, "lower_mark_eV": -4.1, "upper_mark_eV": -0.2}, "Pd 4d": {"electrons_per_atom": 9.3, "centre_eV": -3.67, "lower_mark_eV": -4.3, "upper_mark_eV": -2.8}}, "states_at_the_fermi_level_per_eV_per_atom": 0.63, "mean_states_per_eV_per_atom_in_ranges_from_the_fermi_level": {"−1.5 to 0 eV": 0.55, "−0.3 to 0 eV": 0.53, "0 to 0.3 eV": 0.65, "0 to 1.5 eV": 0.82}, "shares_at_the_fermi_level_percent": {"Sc 3d": 58, "Pd 4d": 3, "the rest": 39}, "states_at_the_fermi_level_per_eV_per_atom_of_its_element": {"Sc 3d": 0.98, "Pd 4d": 0.083}}, "structure": {"cell": {"a": 7.553, "c": 3.333}, "sites": [["Sc", "3f", 0.4272, 0, 0], ["Mg", "3g", 0.7694, 0, 0.5], ["Pd", "2d", "1/3", "2/3", 0.5]], "relaxed_in": "r²SCAN", "starting_structure": "a calculated one from the Alexandria database"}, "ground_state": {"method": "r²SCAN", "program": "our DFT code", "energy_above_hull_meV_per_atom": 6, "magnetic_order": "none"}, "notes_on_the_results": {"notes": ["Within 1.5 eV of the Fermi level the density of states, per eV and atom and averaged over about 0.1 eV, is highest (1.26) at +1.10 eV. It stays above half of that from +0.23 to +1.28 eV. Within 1.5 eV of the Fermi level it is lowest (0.43) at −1.00 eV."]}, "run_times": {"this_property": ["Our DFT code, r²SCAN single point with density of states (8 atoms, 396 k-points, 2,000-point k-mesh for the density of states): 53 s on 4 vCPUs (AMD EPYC)."]}}